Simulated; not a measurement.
{"formula": "Ag2ScF6", "space_group": "Pnnm", "property": "electric field gradients and quadrupole couplings", "method": {"name": "r²SCAN", "program": "dft", "known_error": "In our tests on 74 crystals, none a known magnet or with a U, 83 quadrupole couplings lay typically 10% from the measured ones, but small ones can be far off, and in four salts with nearly degenerate d orbitals Fe's Mössbauer splittings were mostly 1.6 to 3 times too large."}, "notes": ["The gradients are for atoms at rest. Vzz is the tensor's principal value of largest size. A coupling is the size of eQVzz/h, for the isotope's tabulated quadrupole moment Q (Stone, IAEA, INDC(NDS)-0833, 2021). A site's number counts its element's sites in the structure's order.", "The gradients are those of the magnetic state, whose order, uneven filling of the orbitals or slight distortion can give a site a gradient or an asymmetry that the structure's symmetry forbids. Where it makes a site's atoms differ, the largest is given. An NQR line leaves out the hyperfine field of that order, which would split it.", "The remaining notes are on the crystal's structure and ground state.", "Without a U, r²SCAN can turn an insulating oxide or halide with moments into a metal.", "r²SCAN can give a metal moments that are too large, or that the real one lacks, and can choose the wrong order."], "caution": "Some of these results are doubtful; see the notes after them.", "values": {"sites": {"Ag": {"Vzz_1e21_V_per_m2": -8.77, "asymmetry": 0.45}, "Sc": {"Vzz_1e21_V_per_m2": 2.54, "asymmetry": 0.06, "Vzz_axis": "at 73° to its shortest bond (to F)", "isotope": "45Sc", "quadrupole_coupling_size_MHz": 13.5, "highest_NQR_line_MHz": 2.89}, "F1": {"Vzz_1e21_V_per_m2": 6.53, "asymmetry": 0.78}, "F2": {"Vzz_1e21_V_per_m2": 6.65, "asymmetry": 0.7}}}, "structure": {"cell": {"a": 5.149, "b": 5.91, "c": 9.569}, "sites": [["Ag", "4e", 0, 0, 0.1896], ["Sc", "2c", 0, 0.5, 0], ["F", "4g", 0.1676, 0.1843, 0], ["F", "8h", 0.2309, 0.6268, 0.1505]], "relaxed_in": "r²SCAN", "starting_structure": "a calculated one from the Alexandria database"}, "ground_state": {"method": "r²SCAN", "program": "dft", "energy_above_hull_meV_per_atom": 69, "magnetic_order": "ferromagnetic", "kind_of_order_is_decided_in_this_method": false}, "notes_on_the_results": {"notes": ["Among the atoms of Sc, Vzz lies along 2 different directions.", "At Ag, F1 and F2, a coarser mesh of k-points may change the gradient by up to a quarter, or by 0.04 × 10²¹ V/m² where it is small.", "The remaining notes are on the crystal's structure and ground state.", "The magnetic order is undecided, since the lowest states are too close to rank with confidence."]}, "run_times": {"this_property": ["r²SCAN single point with electric field gradients, 2 runs (18 atoms, spin-polarised): 36 s (320 k-points) and 77 s (630 k-points) on 16 vCPUs (AMD EPYC)."]}}